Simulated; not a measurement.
{"formula": "Gd2Ge2O7", "space_group": "C2/m", "property": "surface energy and band edges", "of": {"face": "(1 1 0)", "termination": "2 O, with Gd at 0.50 Å beneath it as cut"}, "method": {"name": "r²SCAN on a slab, with HSE06 for the band edges that are marked so", "program": "dft", "known_error": "Magnets with a gap are untested, and on ten faces of other crystals ionisation energies were on average 0.8 eV too low in r²SCAN and 0.4 eV off in HSE06, and up to 1.7 and 1.1 too low."}, "notes": ["The slab was started in the crystal's magnetic order, and no other was tried at the face.", "The band edges are the crystal's own, and leave out the face's states in the gap.", "The moments are sizes, for each element's outermost atoms, however deep those lie. Each is within a sphere whose radius is about 0.4 of its atom's shortest bond, so a change in that bond at the face changes the value by that alone.", "The cut breaks 13.9 Gd–O (2.30 to 2.35 Å) bonds per nm², for the two new faces together.", "The slab's atoms weren't shaken in DFT, so any distortion that orders the orbitals at the face may have been missed. In our tests with a U on six faces whose ions have a choice of orbitals, shaking lowered two surface energies, by 12 and 23%.", "The slab is bare and stoichiometric. A learned potential (PET-OMat, with Tb for Gd) chose its cut and starting positions, from which r²SCAN relaxed it, with its middle held. A reconstruction may have been missed.", "The remaining notes are on the crystal's structure and ground state.", "The gap in r²SCAN is typically 20 to 30% too narrow, by our tests.", "r²SCAN can choose the wrong magnetic order, or give one to a crystal that really has none."], "caution": "Some of these results are doubtful; see the notes after them.", "values": {"surface_energy_J_per_m2": 1.01, "ionisation_energy_eV": 7.01, "electron_affinity_eV": 2.44, "ionisation_energy_hse06_eV": 7.81, "electron_affinity_hse06_eV": 2.06, "gap_at_face_eV": 4.12, "filled_surface_states_above_valence_top_eV": 0.45, "tensile_surface_stress_averaged_over_directions_N_per_m": 1.3, "outer_atoms_move_out_from_slab_middle_A": {"O": {"least": -0.24, "greatest": 0.08}}, "moment_within_spheres_of_topmost_atoms_μB": {"Gd": 6.82}, "their_moment_within_spheres_in_the_crystal_μB": {"Gd": 6.86}}, "structure": {"cell": {"a": 7.114, "b": 9.245, "c": 4.968, "beta": 101.85}, "sites": [["Gd", "4g", 0, 0.3043, 0], ["Ge", "4i", 0.2268, 0, 0.4124], ["O", "2c", 0, 0, 0.5], ["O", "4i", 0.3937, 0, 0.7232], ["O", "8j", 0.2405, 0.1559, 0.2171]], "relaxed_in": "r²SCAN", "starting_structure": "a calculated one from the Alexandria database", "slab": {"atoms": 33, "thickness_A": 16.7, "surface_cell": {"a": 4.97, "b": 5.83, "gamma": 82.8}}}, "ground_state": {"method": "r²SCAN", "program": "dft", "energy_above_hull_meV_per_atom": 18, "magnetic_order": "antiferromagnetic"}, "notes_on_the_results": {"notes": ["The surface stress isn't converged with thickness: a thinner slab gives 1.5 N/m.", "The remaining notes are on the crystal's structure and ground state.", "The crystal lies 18 meV per atom above another structure of this formula, one from OQMD in space group P4_12_12.", "Another structure of this formula, a measured one (COD 1528084) in space group P1, lies 11 meV per atom below the crystal."]}, "run_times": {"this_property": ["The learned potential PET-OMat, first guess at the structure, which DFT may not use (11 atoms): 17 s on 4 vCPUs (Intel Xeon).", "The learned potential PET-OMat, screening and relaxations of candidate slabs, 3 runs (at most 96 atoms): from 88 s (1 face) to 8.6 min (14 faces) on 16 vCPUs, summing to 13 min.", "r²SCAN relaxation in a fixed cell, 8 runs (spin-polarised, cell with vacuum): from 41 s (22 atoms, 12 k-points, 6 steps) to 7.4 min (110 atoms, 12 k-points, 7 steps) on 16 vCPUs (Intel Xeon), summing to 23 min.", "r²SCAN single point, 14 runs (spin-polarised): from 14 s (11 atoms, 175 k-points) to 7.9 min (110 atoms, 16 k-points, cell with vacuum) on 16 vCPUs (Intel Xeon), summing to 26 min.", "r²SCAN single point, 4 runs (spin-polarised): from 12 s (11 atoms, 80 k-points) to 56 s (33 atoms, 6 k-points, cell with vacuum) on 4 vCPUs, summing to 2.0 min.", "r²SCAN single point with band energies, 4 runs (spin-polarised, cell with vacuum): from 96 s (33 atoms, 20 k-points, bands at 38 k-points) to 11 min (110 atoms, 16 k-points, bands at 14 k-points) on 16 vCPUs (Intel Xeon), summing to 20 min.", "r²SCAN single point with band energies, 2 runs (11 atoms, bands at 1 k-point, spin-polarised): 12 s (36 k-points) and 15 s (54 k-points) on 4 vCPUs (Intel Xeon).", "HSE06 single point with band energies (11 atoms, 36 k-points, bands at 2 k-points, spin-polarised): 33 s on 16 vCPUs (Intel Xeon).", "HSE06 single point, 4 runs (spin-polarised, cell with vacuum): from 53 s (22 atoms, 9 k-points) to 9.1 min (66 atoms, 6 k-points) on 16 vCPUs, summing to 14 min.", "Together these used 26 vCPU-hours.", "These runs were for 4 cuts of its faces together."]}}